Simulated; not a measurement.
{"formula": "CaCo2GeC", "space_group": "Cmcm", "property": "plasma frequency and Fermi velocity", "method": {"name": "r²SCAN", "program": "The DFT code and BoltzTraP2 26.3.1", "known_error": "In our tests on 28 metals, its plasma frequencies missed the measured ones by 13% in the median and were mostly too high, most of all in the magnets Fe and FeSn, at 1.7 and 2.6 times the measured."}, "notes": ["BoltzTraP2 interpolated the bands from 1777 irreducible k-points. The sums over the Fermi surface are at 300 K, without spin–orbit coupling. The plasma frequency is Drude's, unscreened. All electrons are taken to have one mean free path λ, which isn't calculated. Correlations that make electrons heavier are left out.", "The remaining notes are on the crystal's structure and ground state.", "r²SCAN puts the magnetic metals Cr, Fe and Co too low in energy beside many of their compounds, so one that has been made can seem unstable, most of all where that element is among its competing phases."], "values": {"plasma_frequency_eV": 3.73, "rms_fermi_velocity_1e5_m_per_s": 4.06, "resistivity_times_mean_free_path_1e-16_ohm_m2": 15.0, "lowest_plasma_frequency_eV": 3.41, "highest_plasma_frequency_eV": 3.97, "resistivity_times_mean_free_path_along_best_axis_1e-16_ohm_m2": 12.5, "resistivity_times_mean_free_path_along_worst_axis_1e-16_ohm_m2": 18.1}, "structure": {"cell": {"a": 3.847, "b": 10.383, "c": 6.782}, "sites": [["Ca", "4c", 0, 0.4495, 0.25], ["Co", "8f", 0, 0.1604, 0.0589], ["Ge", "4c", 0, 0.7294, 0.25], ["C", "4a", 0, 0, 0]], "relaxed_in": "r²SCAN", "starting_structure": "a calculated one from the Alexandria database"}, "ground_state": {"method": "r²SCAN", "program": "dft", "energy_above_hull_meV_per_atom": 96, "magnetic_order": "none"}, "notes_on_the_results": {"notes": ["The plasma frequency is 3.97 eV along c, 3.78 along b and 3.41 along a, with a root mean square of 3.73. On their own k-mesh, these sums have 0.44 states per eV and atom at the Fermi level.", "The resistivity times λ is 12.5 × 10⁻¹⁶ Ω m² along c, 15.3 along b and 18.1 along a, with a harmonic mean of 15.0."]}, "run_times": {"this_property": ["r²SCAN single point with band energies (10 atoms, 320 k-points, bands at 102 k-points): 16 s on 4 vCPUs (AMD EPYC).", "r²SCAN single point with band energies, 7 runs (10 atoms, 320 k-points): from 14 s (bands at 264 k-points) to 18 s (bands at 888 k-points) on 16 vCPUs (AMD EPYC), summing to 1.9 min.", "BoltzTraP2, band interpolation and Boltzmann transport, 4 runs (10 atoms, 5 bands): from 3 s (102 irreducible k-points) to 14 s (1,777 irreducible k-points) on 4 vCPUs (AMD EPYC), summing to 26 s.", "Together these used 33 vCPU-minutes."]}}